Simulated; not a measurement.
{"formula": "CsAuF4", "space_group": "Immm", "property": "orbital make-up of the electronic states", "method": {"name": "r²SCAN, with Löwdin's projections of the states", "program": "our DFT code", "known_error": "In our tests on 61 crystals, our DFT code and VASP agreed within 0.05 eV on a centre and 1 point on a share nine times in ten, but another choice of orbitals often changes a share by 10 to 60% of itself, and typically moves a centre by 0.1 eV, or by 0.3 for an early metal's d and 0.7 for a metal's p."}, "notes": ["Our DFT code projects the states on free atoms' orbitals, made orthogonal by Löwdin's method, and our own script averages over energy, so counts and shares are approximate.", "A shell's centre is the mean energy of the middle 80% of its filled states, over all its element's atoms, and its marks are the means around their 10% and 90% points. Its count includes its share of the bonds, so a formally empty shell has one too.", "What a shell has below the lowest energy that is counted, as in the 2s bands of N, O and F, is left out, so its count can be short.", "Energies are from the valence-band top, and states are counted down to −12 eV, or −17 for Cs 5p. A shell may have gaps between its marks, so its centre is a mean and needn't be a level. Weight in a distant band can pull a mark far out, and the centre too.", "The shares of the highest filled and the lowest empty state are means over any states that are degenerate with them. Those within 0.3 eV can differ, since a flatter band nearby can outweigh that state.", "The rest of the states lies in shells that aren't named, such as most elements' outer s, or in no orbital, as between the atoms. Most metals' empty p shells aren't projected on, so their neighbours' counts and shares take in part of that weight.", "The empty d shell of Cs isn't projected on, so the other atoms' shares take in part of that weight.", "These states are calculated without spin–orbit coupling, which would split Au 5d and Cs 5p.", "The remaining notes are on the crystal's structure and ground state.", "In our tests on compounds of Rh, Ir, Pd, Pt or Au with oxygen or a halogen, the gap in r²SCAN was typically 30 to 50% narrower than HSE06's, which may itself be too wide.", "With spin–orbit coupling a gap in r²SCAN is usually too narrow, so it needn't be nearer the real one than the gap without."], "values": {"filled_shells": {"Cs 5p": {"electrons_per_atom": 6.0, "centre_eV": -5.05, "lower_mark_eV": -5.7, "upper_mark_eV": -3.7}, "Au 5d": {"electrons_per_atom": 8.6, "centre_eV": -2.7, "lower_mark_eV": -5.7, "upper_mark_eV": -0.3}, "F 2p": {"electrons_per_atom": 5.6, "centre_eV": -2.59, "lower_mark_eV": -5.3, "upper_mark_eV": -0.5}}, "shares_within_0.3_eV_of_the_valence_band_top_percent": {"F 2p": 55, "Au 5d": 43, "the rest": 2}, "shares_within_0.3_eV_of_the_conduction_band_bottom_percent": {"Au 5d": 49, "F 2p": 46, "the rest": 5}, "shares_of_the_highest_filled_state_percent": {"F 2p": 51, "Au 5d": 47, "the rest": 3}, "shares_of_the_lowest_empty_state_percent": {"Au 5d": 50, "F 2p": 45, "the rest": 5}}, "structure": {"cell": {"a": 5.384, "b": 6.64, "c": 12.676}, "sites": [["Cs", "4i", 0, 0, 0.2162], ["Au", "2b", 0, 0.5, 0.5], ["Au", "2d", 0.5, 0, 0.5], ["F", "4g", 0, 0.2095, 0], ["F", "4j", 0.5, 0, 0.3472], ["F", "8l", 0, 0.2983, 0.3899]], "relaxed_in": "r²SCAN", "starting_structure": "a calculated one from the Materials Project"}, "ground_state": {"method": "r²SCAN", "program": "our DFT code", "energy_above_hull_meV_per_atom": 0, "magnetic_order": "none"}, "notes_on_the_results": {"notes": ["The highest energy at which Cs 5p holds most of the states is −4.42 eV, with no empty range between that and the next filled states."]}, "run_times": {"this_property": ["Our DFT code, r²SCAN single point with density of states (12 atoms, 5×5×5 k-mesh, 11×11×11 k-mesh for the density of states): 17 s on 16 vCPUs (AMD EPYC)."]}}